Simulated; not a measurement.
{"formula": "Fe2AlGe", "space_group": "Fm-3m", "property": "vacancy", "of": {"defect": "Fe vacancy", "charge": 0}, "method": {"name": "r²SCAN supercell, relaxed in a fixed cell", "program": "dft", "known_error": "In 25 pure metals the vacancy's energy was 0.3 eV from the measured one on average and up to 1.1 eV off; no alloy or metallic compound was checked, and of magnetic compounds only two oxides, whose O vacancies were 0.3 and 0.9 eV too high."}, "notes": ["It is in an antiferromagnetic supercell of 64 atoms that repeats every 9.9 Å.", "The remaining notes are on the crystal's structure and ground state.", "r²SCAN puts the magnetic metals Cr, Fe and Co too low in energy beside many of their compounds, so one that has been made can seem unstable, most of all where that element is among its competing phases.", "r²SCAN can give a metal moments that are too large, or that the real one lacks, and can choose the wrong order."], "structure": {"cell": {"a": 5.722}, "sites": [["Fe", "8c", 0.25, 0.25, 0.25], ["Al", "4a", 0, 0, 0], ["Ge", "4b", 0.5, 0.5, 0.5]], "relaxed_in": "r²SCAN", "starting_structure": "a calculated one from the Materials Project"}, "values": {"formation_energy_with_its_atom_put_in_its_element_eV": -0.17, "the_same_with_no_atom_moved_eV": -0.1, "element_as": "ferromagnetic bcc Fe (space group Im-3m)", "change_of_net_moment_muB": 1.3}, "ground_state": {"method": "r²SCAN", "program": "dft", "energy_above_hull_meV_per_atom": 198, "magnetic_order": "antiferromagnetic"}, "notes_on_the_results": {"notes": ["Since its energy is below zero, the perfect crystal would give up some Fe to the element.", "Relaxing moves the nearest atoms: 4 Al by 0.01 Å inwards; 4 Ge by 0.01 Å outwards; 6 Fe by under 0.01 Å.", "A learned potential (PET-OMat) gave DFT its first guess, and found no other low minimum by pushing the atoms around this vacancy."]}, "run_times": {"this_property": ["The learned potential PET-OMat, relaxations of a supercell with a vacancy (63 atoms, 1 defect position): 28 s on 16 vCPUs (AMD EPYC).", "r²SCAN relaxation in a fixed cell, 2 runs (3×3×3 k-mesh, spin-polarised, 4 steps): 44 s (64 atoms) and 56 s (63 atoms) on 16 vCPUs.", "r²SCAN single point, 2 runs (4 atoms, spin-polarised): 8 s (432 k-points) and 20 s (3,456 k-points) on 4 vCPUs (AMD EPYC).", "r²SCAN single point, 2 runs (63 atoms, spin-polarised): 30 s (3×3×3 k-mesh) and 3.2 min (6×6×6 k-mesh) on 16 vCPUs (AMD EPYC).", "Together these used 95 vCPU-minutes.", "Its runs, timed or not, include those on the perfect crystal, but not any shared ones behind its element's energy."]}}